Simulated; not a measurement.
{"material": "amorphous AlN on InGaAs₂", "family": "amorphous insulators on silicon, germanium and other cubic channels", "design": {"channel": "InGaAs2", "host": "Al", "guest": null, "share": 0.4, "nitrogen": 1}, "what": "one periodic stack of amorphous AlN and InGaAs₂(001), with two interfaces", "formula": "Al101Ga24In24As40N109", "method": "A stack is periodic, with two abrupt interfaces on InGaAs₂(001), and has no native oxide, interlayer, hydrogen or fixed charge. Both of the channel's faces end in Ga and In. The insulator has just enough extra anions to take the electrons of the faces' cut bonds. The channel is an unstrained, ordered cell of eight atoms, and not a random alloy. The insulator was melted and quenched between the faces by the learned potential PET-MAD, with every mass set to 25 u, under restraints that keep the channel whole, its back bonds free of anions, the anions apart and the film unpolarised. Then r²SCAN relaxed it for up to about eight steps at one k-point, with the channel's inner planes held, and lined up the two sides by the potentials at their atoms. The insulator's edges are medians over 6 cells of the glass alone, which PET-MAD quenched and r²SCAN relaxed. They are from PBE0 with 1/ε∞ of exact exchange, in one snapshot of PET-MAD's zero-point and 300 K vibrations. The channel's edges are HSE06's at r²SCAN's lattice, with the valence edge raised as spin–orbit coupling raises r²SCAN's. The code is our DFT code, but for the channel's lattice and spin–orbit shift and the glass's ε∞, which are VASP's.", "check_against_measurements": {"summary": "This method failed its check, against internal photoemission from one group on 12 channels and photoemission from seven groups on silicon. Between channels, a change in the insulator's conduction edge over the channel's valence edge was 0.68 eV off (root mean square), where 0.5 was allowed and predicting no change gives 0.70. A change of insulator was 0.69 eV off for electrons, against 0.64, and 0.87 for holes, against 0.92. Without silica, both were about twice as far off as predicting no change. Against internal photoemission, the conduction edges of insulators other than silica lay 0.5 eV too low on silicon, on average, and 0.5 eV too high on germanium. Barriers for holes were 0.7 eV too high on average, and Al₂O₃'s and HfO₂'s on silicon 0.9 to 2.3 eV too high. Nine of the alloy channels weren't compared, SiGe among them. The channel's gap, which the barrier for electrons subtracts, is unchecked, as are the density, the permittivity and the bonds.", "properties": {}}, "caveats": ["The potential feels no long-range field, and it sets where the ions near the interface end up, and so the interface's dipole. Melting eight pairs again in r²SCAN moved their mean barriers by up to 0.7 eV, and the standard errors leave that out.", "A stack has a gap if r²SCAN gives it over 0.3 eV at its one k-point. The others are averaged in, and the mean is unsound if they are the majority.", "By our own rule, a cell is partly crystallised if its cations' strongest Bragg peak is over half a perfect crystal's. Glassy ones have 0.15 to 0.4 of it, and some lie between.", "The hybrid's gaps of these glasses can miss those of real films by about 2 eV either way. Silica's is 9.9 eV against a measured 8.9 (Afanas'ev and Stesmans, 2000)."], "this_stack": {"electron_barrier_ev": 2.366, "hole_barrier_ev": 0.752, "r2scan_gap_at_one_k_point_ev": 0.945}, "mean_of_all_stacks": {"electron_barrier_ev": 1.973, "hole_barrier_ev": 1.145, "percent_with_a_gap": 90.0}, "partly_crystallised": false, "strongest_bragg_peak_of_the_cations": 0.14, "mean_atom_of_the_channel_faces": {"bonds_to_insulator_anions": 1.75, "bonds_to_insulator_cations": 0.688, "bonds_along_the_face": 0.0, "share_with_under_four_bonds": 0.312}, "largest_force_left_ev_angstrom": 0.041, "quench_ps": 13.8, "structure_from_learned_potential": {"lattice_angstrom": [[11.782, 0.0, 0.0], [0.0, 11.782, 0.0], [0.0, 0.0, 34.523]], "sites_fractional": [["Ga", 0.9555, 0.0594, 0.429], ["In", 0.2166, 0.2198, 0.4279], ["Ga", 0.996, 0.4879, 0.4222], ["In", 0.2751, 0.7629, 0.4307], ["Ga", 0.5384, 0.035, 0.4169], ["In", 0.7081, 0.2606, 0.4325], ["Ga", 0.5044, 0.5307, 0.4185], ["In", 0.8105, 0.8161, 0.4422], ["As", 0.1194, 0.369, 0.3814], ["As", 0.38, 0.1249, 0.3829], ["As", 0.1086, 0.8828, 0.3925], ["As", 0.3782, 0.6396, 0.3796], ["As", 0.606, 0.3859, 0.3828], ["As", 0.8529, 0.1534, 0.3793], ["As", 0.6302, 0.8675, 0.3898], ["As", 0.8829, 0.6382, 0.3908], ["Ga", 0.9966, 0.2497, 0.3396], ["In", 0.2421, 0.9903, 0.3427], ["Ga", 0.0063, 0.7533, 0.3449], ["In", 0.2479, 0.4984, 0.3394], ["Ga", 0.4951, 0.2487, 0.3402], ["In", 0.7469, 0.9966, 0.3407], ["Ga", 0.5083, 0.7593, 0.3403], ["In", 0.7582, 0.5085, 0.3428], ["As", 0.1151, 0.125, 0.2986], ["As", 0.385, 0.375, 0.2986], ["As", 0.1151, 0.625, 0.2986], ["As", 0.385, 0.875, 0.2986], ["As", 0.6151, 0.125, 0.2986], ["As", 0.885, 0.375, 0.2986], ["As", 0.6151, 0.625, 0.2986], ["As", 0.885, 0.875, 0.2986], ["Ga", 0.0, 0.0, 0.256], ["In", 0.25, 0.25, 0.256], ["Ga", 0.0, 0.5, 0.256], ["In", 0.25, 0.75, 0.256], ["Ga", 0.5, 0.0, 0.256], ["In", 0.75, 0.25, 0.256], ["Ga", 0.5, 0.5, 0.256], ["In", 0.75, 0.75, 0.256], ["As", 0.1151, 0.375, 0.2133], ["As", 0.385, 0.125, 0.2133], ["As", 0.1151, 0.875, 0.2133], ["As", 0.385, 0.625, 0.2133], ["As", 0.6151, 0.375, 0.2133], ["As", 0.885, 0.125, 0.2133], ["As", 0.6151, 0.875, 0.2133], ["As", 0.885, 0.625, 0.2133], ["Ga", 0.0, 0.25, 0.1706], ["In", 0.25, 0.0, 0.1706], ["Ga", 0.0, 0.75, 0.1706], ["In", 0.25, 0.5, 0.1706], ["Ga", 0.5, 0.25, 0.1706], ["In", 0.75, 0.0, 0.1706], ["Ga", 0.5, 0.75, 0.1706], ["In", 0.75, 0.5, 0.1706], ["As", 0.1151, 0.125, 0.128], ["As", 0.385, 0.375, 0.128], ["As", 0.1151, 0.625, 0.128], ["As", 0.385, 0.875, 0.128], ["As", 0.6151, 0.125, 0.128], ["As", 0.885, 0.375, 0.128], ["As", 0.6151, 0.625, 0.128], ["As", 0.885, 0.875, 0.128], ["Ga", 0.0039, 0.999, 0.0853], ["In", 0.2542, 0.2473, 0.0836], ["Ga", 0.0094, 0.4938, 0.0836], ["In", 0.2502, 0.7479, 0.0858], ["Ga", 0.5048, 0.0019, 0.0853], ["In", 0.7576, 0.2416, 0.0863], ["Ga", 0.4987, 0.5011, 0.0874], ["In", 0.7528, 0.7472, 0.0846], ["As", 0.1294, 0.374, 0.0381], ["As", 0.4014, 0.1298, 0.0399], ["As", 0.132, 0.8855, 0.0438], ["As", 0.3808, 0.6182, 0.0427], ["As", 0.622, 0.3779, 0.0484], ["As", 0.8875, 0.1193, 0.0404], ["As", 0.6069, 0.8687, 0.0412], ["As", 0.9056, 0.6346, 0.04], ["Ga", 0.023, 0.2307, 0.9985], ["In", 0.2747, 0.0011, 0.9965], ["Ga", 0.0208, 0.7797, 0.9965], ["In", 0.2826, 0.4879, 0.9913], ["Ga", 0.5093, 0.2736, 0.0007], ["In", 0.7787, 0.9527, 0.0047], ["Ga", 0.474, 0.7474, 0.9984], ["In", 0.7548, 0.5066, 0.0097], ["Al", 0.3562, 0.7206, 0.8509], ["Al", 0.6644, 0.2663, 0.9016], ["N", 0.1237, 0.7559, 0.5451], ["Al", 0.9688, 0.2788, 0.482], ["N", 0.9472, 0.1208, 0.5808], ["N", 0.8299, 0.8831, 0.702], ["Al", 0.0253, 0.7832, 0.6387], ["Al", 0.5117, 0.6209, 0.688], ["N", 0.3007, 0.1235, 0.765], ["N", 0.9989, 0.4304, 0.4704], ["N", 0.1238, 0.2165, 0.8125], ["Al", 0.0834, 0.5919, 0.6737], ["Al", 0.5585, 0.3786, 0.7038], ["N", 0.8136, 0.3073, 0.8915], ["N", 0.2223, 0.4433, 0.9347], ["Al", 0.5518, 0.7816, 0.6052], ["Al", 0.125, 0.3775, 0.7942], ["Al", 0.007, 0.2684, 0.566], ["N", 0.7011, 0.0324, 0.5364], ["N", 0.5747, 0.1609, 0.8781], ["Al", 0.9884, 0.0139, 0.9555], ["Al", 0.2624, 0.6811, 0.6212], ["Al", 0.3148, 0.9981, 0.7328], ["Al", 0.8627, 0.1475, 0.6267], ["Al", 0.9833, 0.1307, 0.7102], ["N", 0.9605, 0.0692, 0.6609], ["Al", 0.4826, 0.3215, 0.5522], ["N", 0.1938, 0.1118, 0.6198], ["N", 0.4143, 0.8329, 0.8825], ["Al", 0.342, 0.7454, 0.7599], ["Al", 0.1688, 0.6524, 0.8115], ["Al", 0.7338, 0.0887, 0.4876], ["Al", 0.851, 0.4199, 0.9298], ["Al", 0.6252, 0.0167, 0.6456], ["Al", 0.2952, 0.3119, 0.5131], ["Al", 0.2379, 0.6306, 0.5276], ["N", 0.3771, 0.0421, 0.8434], ["N", 0.5094, 0.6379, 0.6308], ["Al", 0.5463, 0.1021, 0.7311], ["N", 0.252, 0.3593, 0.7632], ["Al", 0.1167, 0.439, 0.5053], ["Al", 0.8045, 0.5349, 0.7048], ["Al", 0.6881, 0.648, 0.9314], ["N", 0.9851, 0.4954, 0.9095], ["Al", 0.5366, 0.8499, 0.7557], ["Al", 0.9919, 0.64, 0.9269], ["Al", 0.4307, 0.0138, 0.5716], ["Al", 0.0062, 0.5156, 0.8551], ["N", 0.5926, 0.1193, 0.4587], ["Al", 0.0672, 0.3987, 0.7134], ["N", 0.1889, 0.4935, 0.6974], ["N", 0.0934, 0.9758, 0.5158], ["Al", 0.8786, 0.9911, 0.871], ["Al", 0.359, 0.9859, 0.8951], ["N", 0.4685, 0.7387, 0.7207], ["N", 0.9765, 0.8583, 0.8741], ["Al", 0.7537, 0.3332, 0.5282], ["N", 0.6447, 0.6563, 0.8777], ["N", 0.7404, 0.3144, 0.7976], ["N", 0.2984, 0.5167, 0.6227], ["Al", 0.6672, 0.8579, 0.5366], ["Al", 0.7321, 0.7852, 0.6727], ["Al", 0.0519, 0.057, 0.617], ["Al", 0.6056, 0.1306, 0.5649], ["Al", 0.2479, 0.078, 0.814], ["Al", 0.4652, 0.3207, 0.8605], ["Al", 0.9227, 0.5519, 0.784], ["Al", 0.1755, 0.2859, 0.8586], ["Al", 0.3657, 0.814, 0.5473], ["N", 0.9711, 0.7895, 0.4792], ["Al", 0.7382, 0.2471, 0.6881], ["N", 0.44, 0.7978, 0.7986], ["Al", 0.867, 0.9444, 0.6539], ["N", 0.8549, 0.6442, 0.7449], ["N", 0.0998, 0.2407, 0.9021], ["N", 0.9628, 0.835, 0.7744], ["N", 0.8263, 0.2879, 0.642], ["N", 0.2965, 0.9347, 0.5747], ["Al", 0.1804, 0.1169, 0.9268], ["Al", 0.7609, 0.0109, 0.7254], ["Al", 0.7103, 0.0068, 0.8042], ["N", 0.5281, 0.5711, 0.4681], ["Al", 0.3788, 0.2667, 0.768], ["Al", 0.6264, 0.0047, 0.8904], ["Al", 0.5327, 0.5526, 0.8739], ["N", 0.9135, 0.8819, 0.9698], ["N", 0.1014, 0.6533, 0.6232], ["Al", 0.8263, 0.7563, 0.5863], ["Al", 0.7913, 0.6262, 0.86], ["N", 0.3263, 0.2719, 0.6552], ["N", 0.3063, 0.8094, 0.6545], ["Al", 0.5682, 0.4081, 0.9442], ["N", 0.0905, 0.3387, 0.6088], ["Al", 0.4792, 0.8346, 0.9311], ["N", 0.9043, 0.6429, 0.5598], ["Al", 0.2467, 0.9552, 0.6298], ["N", 0.5139, 0.8692, 0.5588], ["N", 0.2746, 0.4792, 0.496], ["N", 0.8537, 0.8705, 0.5478], ["N", 0.4274, 0.387, 0.9695], ["N", 0.7117, 0.4913, 0.9499], ["N", 0.8473, 0.9934, 0.4651], ["Al", 0.8258, 0.0144, 0.5694], ["Al", 0.0981, 0.9205, 0.771], ["Al", 0.8721, 0.8333, 0.9176], ["N", 0.7959, 0.7494, 0.827], ["Al", 0.1408, 0.1233, 0.499], ["N", 0.2662, 0.6164, 0.7734], ["Al", 0.8305, 0.318, 0.7545], ["Al", 0.3158, 0.4344, 0.6676], ["N", 0.0654, 0.7546, 0.691], ["Al", 0.843, 0.502, 0.5605], ["N", 0.1021, 0.2417, 0.7047], ["Al", 0.9461, 0.776, 0.7244], ["Al", 0.6646, 0.6035, 0.6298], ["N", 0.3338, 0.1551, 0.9355], ["Al", 0.4197, 0.5632, 0.5931], ["N", 0.7265, 0.4925, 0.6011], ["Al", 0.9593, 0.3771, 0.6393], ["Al", 0.1601, 0.1914, 0.754], ["Al", 0.8761, 0.7299, 0.5162], ["Al", 0.456, 0.1738, 0.4895], ["Al", 0.1448, 0.9014, 0.5634], ["N", 0.8409, 0.1777, 0.7273], ["Al", 0.2002, 0.4451, 0.5871], ["N", 0.5922, 0.3131, 0.6551], ["Al", 0.6839, 0.8121, 0.8584], ["N", 0.0995, 0.7243, 0.9514], ["N", 0.7649, 0.0239, 0.6195], ["N", 0.509, 0.2605, 0.7354], ["N", 0.9525, 0.3184, 0.9572], ["N", 0.8865, 0.3579, 0.5557], ["Al", 0.6355, 0.5467, 0.5605], ["N", 0.7247, 0.7469, 0.4949], ["Al", 0.272, 0.4786, 0.879], ["N", 0.9189, 0.0713, 0.9147], ["N", 0.843, 0.68, 0.9165], ["Al", 0.3255, 0.3168, 0.9319], ["N", 0.7293, 0.3936, 0.7169], ["Al", 0.9419, 0.9326, 0.5041], ["N", 0.6039, 0.1051, 0.7836], ["Al", 0.6046, 0.2639, 0.7812], ["N", 0.4656, 0.9663, 0.7233], ["Al", 0.6658, 0.6038, 0.4872], ["N", 0.205, 0.7512, 0.8503], ["Al", 0.0555, 0.643, 0.5718], ["N", 0.9879, 0.411, 0.7642], ["N", 0.8566, 0.0505, 0.8231], ["N", 0.052, 0.0664, 0.7537], ["N", 0.8562, 0.5018, 0.8365], ["N", 0.2381, 0.0089, 0.6854], ["Al", 0.7979, 0.7801, 0.7742], ["N", 0.3119, 0.325, 0.5676], ["N", 0.2037, 0.9557, 0.9097], ["N", 0.8023, 0.2401, 0.4859], ["N", 0.5963, 0.2463, 0.9518], ["N", 0.7282, 0.4992, 0.5199], ["Al", 0.2118, 0.1612, 0.6724], ["N", 0.5152, 0.0892, 0.6145], ["N", 0.5093, 0.9885, 0.926], ["N", 0.9581, 0.4849, 0.6794], ["N", 0.7515, 0.9106, 0.8964], ["N", 0.0175, 0.6339, 0.8184], ["N", 0.334, 0.6779, 0.5698], ["N", 0.6757, 0.711, 0.5808], ["N", 0.4562, 0.327, 0.4987], ["N", 0.5916, 0.8604, 0.6518], ["Al", 0.5104, 0.1224, 0.828], ["N", 0.6933, 0.632, 0.6808], ["N", 0.6933, 0.8959, 0.7639], ["Al", 0.0043, 0.0878, 0.8054], ["Al", 0.1318, 0.8864, 0.8642], ["N", 0.386, 0.5751, 0.8662], ["N", 0.0956, 0.2712, 0.5205], ["N", 0.6594, 0.0917, 0.6926], ["N", 0.57, 0.725, 0.955], ["N", 0.2885, 0.1728, 0.4829], ["N", 0.2735, 0.7649, 0.4907], ["N", 0.2342, 0.8635, 0.7476], ["Al", 0.4368, 0.481, 0.4998], ["N", 0.4351, 0.4858, 0.7032], ["Al", 0.6958, 0.344, 0.6147], ["N", 0.8654, 0.7934, 0.635], ["Al", 0.9403, 0.2191, 0.9116], ["N", 0.4691, 0.1308, 0.5397], ["Al", 0.9539, 0.7805, 0.826], ["Al", 0.2227, 0.8147, 0.9378], ["Al", 0.1205, 0.8166, 0.4967], ["Al", 0.7956, 0.3631, 0.841], ["Al", 0.2408, 0.2492, 0.6068], ["Al", 0.0802, 0.3831, 0.9298], ["N", 0.6428, 0.2826, 0.5665], ["Al", 0.4574, 0.9033, 0.8351], ["N", 0.127, 0.5247, 0.5494], ["N", 0.1427, 0.4424, 0.845], ["N", 0.607, 0.9425, 0.8413], ["N", 0.1077, 0.0973, 0.975], ["Al", 0.2909, 0.4994, 0.7399], ["N", 0.0909, 0.9064, 0.6143], ["N", 0.352, 0.8356, 0.9686], ["Al", 0.4517, 0.8508, 0.6824], ["N", 0.4931, 0.492, 0.5534], ["N", 0.3223, 0.3261, 0.8777], ["Al", 0.4924, 0.1404, 0.93], ["N", 0.0519, 0.1599, 0.4542], ["N", 0.4737, 0.2742, 0.8121], ["N", 0.1252, 0.9824, 0.8217], ["Al", 0.473, 0.2207, 0.6424], ["Al", 0.1984, 0.8469, 0.6949], ["N", 0.5707, 0.405, 0.8888]]}, "structure_after_r2scan": {"lattice_angstrom": [[11.782, 0.0, 0.0], [0.0, 11.782, 0.0], [0.0, 0.0, 34.523]], "sites_fractional": [["Ga", 0.9319, 0.0722, 0.4335], ["In", 0.1972, 0.2209, 0.4316], ["Ga", 0.9899, 0.4859, 0.4243], ["In", 0.2713, 0.7599, 0.4321], ["Ga", 0.5256, 0.0303, 0.4155], ["In", 0.6847, 0.2546, 0.4335], ["Ga", 0.4944, 0.5273, 0.4174], ["In", 0.8034, 0.8092, 0.443], ["As", 0.1131, 0.3687, 0.3823], ["As", 0.3703, 0.1318, 0.3835], ["As", 0.1072, 0.8809, 0.3926], ["As", 0.3744, 0.6421, 0.3788], ["As", 0.5993, 0.3836, 0.3818], ["As", 0.8444, 0.1591, 0.3794], ["As", 0.6255, 0.8663, 0.3891], ["As", 0.8818, 0.6381, 0.3908], ["Ga", 0.9945, 0.2481, 0.3401], ["In", 0.2416, 0.9896, 0.3437], ["Ga", 0.0083, 0.7537, 0.3453], ["In", 0.2461, 0.4965, 0.3403], ["Ga", 0.4917, 0.2454, 0.3401], ["In", 0.7469, 0.9963, 0.3416], ["Ga", 0.5074, 0.7587, 0.3401], ["In", 0.7569, 0.5073, 0.3436], ["As", 0.1151, 0.125, 0.2986], ["As", 0.385, 0.375, 0.2986], ["As", 0.1151, 0.625, 0.2986], ["As", 0.385, 0.875, 0.2986], ["As", 0.6151, 0.125, 0.2986], ["As", 0.885, 0.375, 0.2986], ["As", 0.6151, 0.625, 0.2986], ["As", 0.885, 0.875, 0.2986], ["Ga", 0.0, 0.0, 0.256], ["In", 0.25, 0.25, 0.256], ["Ga", 0.0, 0.5, 0.256], ["In", 0.25, 0.75, 0.256], ["Ga", 0.5, 0.0, 0.256], ["In", 0.75, 0.25, 0.256], ["Ga", 0.5, 0.5, 0.256], ["In", 0.75, 0.75, 0.256], ["As", 0.1151, 0.375, 0.2133], ["As", 0.385, 0.125, 0.2133], ["As", 0.1151, 0.875, 0.2133], ["As", 0.385, 0.625, 0.2133], ["As", 0.6151, 0.375, 0.2133], ["As", 0.885, 0.125, 0.2133], ["As", 0.6151, 0.875, 0.2133], ["As", 0.885, 0.625, 0.2133], ["Ga", 0.0, 0.25, 0.1706], ["In", 0.25, 0.0, 0.1706], ["Ga", 0.0, 0.75, 0.1706], ["In", 0.25, 0.5, 0.1706], ["Ga", 0.5, 0.25, 0.1706], ["In", 0.75, 0.0, 0.1706], ["Ga", 0.5, 0.75, 0.1706], ["In", 0.75, 0.5, 0.1706], ["As", 0.1151, 0.125, 0.128], ["As", 0.385, 0.375, 0.128], ["As", 0.1151, 0.625, 0.128], ["As", 0.385, 0.875, 0.128], ["As", 0.6151, 0.125, 0.128], ["As", 0.885, 0.375, 0.128], ["As", 0.6151, 0.625, 0.128], ["As", 0.885, 0.875, 0.128], ["Ga", 0.0035, 0.9975, 0.0847], ["In", 0.2524, 0.2482, 0.0836], ["Ga", 0.0084, 0.4932, 0.0835], ["In", 0.2483, 0.7494, 0.0852], ["Ga", 0.5049, 1.0, 0.0855], ["In", 0.7567, 0.242, 0.0864], ["Ga", 0.4979, 0.5008, 0.0872], ["In", 0.7517, 0.7476, 0.0844], ["As", 0.1228, 0.3696, 0.0377], ["As", 0.3982, 0.1259, 0.0411], ["As", 0.1307, 0.8859, 0.0423], ["As", 0.3754, 0.6129, 0.0432], ["As", 0.618, 0.3747, 0.0483], ["As", 0.8812, 0.1144, 0.0409], ["As", 0.6019, 0.865, 0.0412], ["As", 0.902, 0.6317, 0.0398], ["Ga", 0.0151, 0.2221, 0.9983], ["In", 0.2763, 0.003, 0.9936], ["Ga", 0.0145, 0.7739, 0.9973], ["In", 0.2772, 0.4828, 0.9913], ["Ga", 0.5046, 0.267, 0.0014], ["In", 0.7704, 0.9502, 0.0031], ["Ga", 0.4677, 0.7414, 0.9992], ["In", 0.7502, 0.5025, 0.0092], ["Al", 0.3489, 0.7079, 0.8509], ["Al", 0.6561, 0.255, 0.9022], ["N", 0.1148, 0.7454, 0.5459], ["Al", 0.9459, 0.2862, 0.491], ["N", 0.9385, 0.1102, 0.5817], ["N", 0.8223, 0.8704, 0.7024], ["Al", 0.0183, 0.7702, 0.6395], ["Al", 0.5061, 0.6065, 0.6885], ["N", 0.292, 0.1103, 0.7656], ["N", 0.9911, 0.4298, 0.4724], ["N", 0.1172, 0.2026, 0.8139], ["Al", 0.0756, 0.5792, 0.6749], ["Al", 0.5501, 0.3649, 0.7048], ["N", 0.8052, 0.297, 0.8922], ["N", 0.2157, 0.4342, 0.9354], ["Al", 0.5476, 0.7653, 0.6066], ["Al", 0.117, 0.3636, 0.7957], ["Al", 0.0001, 0.2584, 0.5677], ["N", 0.6913, 0.0235, 0.5375], ["N", 0.5633, 0.1512, 0.879], ["Al", 0.9814, 0.0048, 0.9559], ["Al", 0.2534, 0.6688, 0.6223], ["Al", 0.3069, 0.9853, 0.7333], ["Al", 0.855, 0.1335, 0.6281], ["Al", 0.9744, 0.1181, 0.7114], ["N", 0.9533, 0.0562, 0.6618], ["Al", 0.4723, 0.3168, 0.5536], ["N", 0.1858, 0.0999, 0.6203], ["N", 0.4086, 0.8188, 0.8827], ["Al", 0.3357, 0.7326, 0.7603], ["Al", 0.1599, 0.646, 0.811], ["Al", 0.718, 0.0796, 0.4884], ["Al", 0.8436, 0.4111, 0.9298], ["Al", 0.6176, 0.0028, 0.6464], ["Al", 0.2805, 0.2988, 0.5156], ["Al", 0.2294, 0.6203, 0.529], ["N", 0.3685, 0.0282, 0.8437], ["N", 0.5056, 0.6216, 0.6316], ["Al", 0.5385, 0.0882, 0.7322], ["N", 0.2426, 0.3457, 0.764], ["Al", 0.1115, 0.4325, 0.5067], ["Al", 0.7968, 0.5208, 0.7062], ["Al", 0.6805, 0.639, 0.9318], ["N", 0.9789, 0.4877, 0.9101], ["Al", 0.53, 0.837, 0.7562], ["Al", 0.9853, 0.6323, 0.9275], ["Al", 0.4233, 0.9992, 0.5734], ["Al", 0.0005, 0.5039, 0.8559], ["N", 0.5777, 0.1089, 0.4587], ["Al", 0.0613, 0.3865, 0.7158], ["N", 0.1813, 0.4808, 0.6985], ["N", 0.0832, 0.9664, 0.5171], ["Al", 0.8704, 0.9805, 0.8718], ["Al", 0.3517, 0.9687, 0.8946], ["N", 0.4628, 0.7248, 0.7215], ["N", 0.9682, 0.8467, 0.8753], ["Al", 0.733, 0.3219, 0.5273], ["N", 0.637, 0.6455, 0.8783], ["N", 0.7301, 0.3046, 0.7982], ["N", 0.2908, 0.5056, 0.624], ["Al", 0.6616, 0.8494, 0.5372], ["Al", 0.7251, 0.7708, 0.6734], ["Al", 0.044, 0.0448, 0.6177], ["Al", 0.5922, 0.1197, 0.5654], ["Al", 0.2393, 0.0646, 0.8144], ["Al", 0.4586, 0.3061, 0.8616], ["Al", 0.9148, 0.5392, 0.7851], ["Al", 0.1691, 0.2729, 0.8598], ["Al", 0.3608, 0.8013, 0.5499], ["N", 0.962, 0.782, 0.48], ["Al", 0.7285, 0.2324, 0.689], ["N", 0.4333, 0.7837, 0.7993], ["Al", 0.8608, 0.9303, 0.6545], ["N", 0.8467, 0.6311, 0.7461], ["N", 0.0916, 0.2312, 0.9032], ["N", 0.9561, 0.8209, 0.7752], ["N", 0.819, 0.2745, 0.6425], ["N", 0.2894, 0.9206, 0.5762], ["Al", 0.172, 0.1086, 0.9273], ["Al", 0.7533, 0.9983, 0.7256], ["Al", 0.7024, 0.995, 0.8048], ["N", 0.5191, 0.5576, 0.4676], ["Al", 0.3701, 0.2531, 0.7686], ["Al", 0.6167, 0.9944, 0.8909], ["Al", 0.5258, 0.5406, 0.8743], ["N", 0.9063, 0.8736, 0.9703], ["N", 0.0929, 0.6399, 0.6241], ["Al", 0.8187, 0.7405, 0.5871], ["Al", 0.7846, 0.6154, 0.861], ["N", 0.3183, 0.2589, 0.6562], ["N", 0.2987, 0.7963, 0.6556], ["Al", 0.5616, 0.3986, 0.9446], ["N", 0.078, 0.3293, 0.6105], ["Al", 0.4725, 0.8232, 0.9314], ["N", 0.8967, 0.6286, 0.5591], ["Al", 0.2386, 0.9426, 0.631], ["N", 0.5095, 0.8543, 0.5607], ["N", 0.2658, 0.4698, 0.4961], ["N", 0.8398, 0.8581, 0.5485], ["N", 0.4218, 0.3803, 0.9705], ["N", 0.7043, 0.482, 0.9501], ["N", 0.8339, 0.9859, 0.4666], ["Al", 0.8157, 0.0035, 0.5704], ["Al", 0.0898, 0.9081, 0.7717], ["Al", 0.8629, 0.8232, 0.9185], ["N", 0.7885, 0.7386, 0.8281], ["Al", 0.1271, 0.1166, 0.5011], ["N", 0.2587, 0.6045, 0.7741], ["Al", 0.8206, 0.3041, 0.7552], ["Al", 0.3087, 0.4221, 0.6687], ["N", 0.0576, 0.7418, 0.6919], ["Al", 0.8382, 0.4854, 0.5576], ["N", 0.0929, 0.2292, 0.7053], ["Al", 0.9379, 0.7625, 0.7252], ["Al", 0.6622, 0.5867, 0.6302], ["N", 0.3242, 0.1469, 0.9397], ["Al", 0.4124, 0.5515, 0.5942], ["N", 0.7259, 0.4753, 0.6006], ["Al", 0.9538, 0.3613, 0.6438], ["Al", 0.1517, 0.1791, 0.7547], ["Al", 0.8674, 0.7195, 0.5166], ["Al", 0.4415, 0.1615, 0.4909], ["Al", 0.1376, 0.8902, 0.5644], ["N", 0.8312, 0.163, 0.7283], ["Al", 0.1913, 0.434, 0.5892], ["N", 0.5841, 0.2999, 0.6559], ["Al", 0.6764, 0.8016, 0.8592], ["N", 0.0931, 0.7153, 0.9527], ["N", 0.758, 0.0098, 0.6206], ["N", 0.5003, 0.2463, 0.736], ["N", 0.9447, 0.3111, 0.9576], ["N", 0.8827, 0.3402, 0.5455], ["Al", 0.6296, 0.5352, 0.5616], ["N", 0.7156, 0.7361, 0.4948], ["Al", 0.2655, 0.4653, 0.8793], ["N", 0.9107, 0.0619, 0.9153], ["N", 0.8352, 0.6699, 0.9175], ["Al", 0.3185, 0.3081, 0.9339], ["N", 0.7213, 0.3791, 0.7175], ["Al", 0.932, 0.9242, 0.5049], ["N", 0.5948, 0.0922, 0.7846], ["Al", 0.595, 0.2509, 0.782], ["N", 0.4577, 0.9526, 0.7242], ["Al", 0.655, 0.5935, 0.4876], ["N", 0.1976, 0.7405, 0.8507], ["Al", 0.0473, 0.6316, 0.5726], ["N", 0.9801, 0.3972, 0.7659], ["N", 0.8484, 0.0394, 0.8239], ["N", 0.044, 0.0541, 0.7547], ["N", 0.8489, 0.4904, 0.8377], ["N", 0.2309, 0.9956, 0.6859], ["Al", 0.7908, 0.768, 0.7752], ["N", 0.3056, 0.315, 0.5696], ["N", 0.1974, 0.9457, 0.9107], ["N", 0.7801, 0.2322, 0.4848], ["N", 0.5877, 0.2359, 0.9524], ["N", 0.717, 0.4874, 0.5196], ["Al", 0.2032, 0.1479, 0.6732], ["N", 0.5072, 0.0765, 0.6153], ["N", 0.4975, 0.9783, 0.9259], ["N", 0.9506, 0.4724, 0.6818], ["N", 0.7425, 0.9009, 0.8975], ["N", 0.0106, 0.6217, 0.8194], ["N", 0.3256, 0.6656, 0.571], ["N", 0.67, 0.6924, 0.5827], ["N", 0.445, 0.3147, 0.5003], ["N", 0.5848, 0.8462, 0.6529], ["Al", 0.5009, 0.1102, 0.8285], ["N", 0.6874, 0.6172, 0.6813], ["N", 0.6862, 0.8838, 0.7645], ["Al", 0.9966, 0.0749, 0.8065], ["Al", 0.1234, 0.8747, 0.8651], ["N", 0.3793, 0.5623, 0.8666], ["N", 0.0968, 0.267, 0.5236], ["N", 0.6503, 0.079, 0.6932], ["N", 0.5635, 0.7156, 0.9561], ["N", 0.2758, 0.1619, 0.4833], ["N", 0.2637, 0.7556, 0.4917], ["N", 0.2265, 0.8507, 0.7486], ["Al", 0.4263, 0.4689, 0.5], ["N", 0.4276, 0.4726, 0.7043], ["Al", 0.687, 0.3302, 0.6158], ["N", 0.8589, 0.7795, 0.6355], ["Al", 0.9319, 0.2097, 0.9123], ["N", 0.4576, 0.1116, 0.5398], ["Al", 0.9463, 0.7686, 0.8269], ["Al", 0.2154, 0.8065, 0.9401], ["Al", 0.1113, 0.807, 0.4979], ["Al", 0.7863, 0.3523, 0.8416], ["Al", 0.2352, 0.2367, 0.608], ["Al", 0.0733, 0.3747, 0.9304], ["N", 0.6308, 0.2714, 0.5673], ["Al", 0.4511, 0.8897, 0.8353], ["N", 0.1213, 0.5144, 0.5511], ["N", 0.1356, 0.4275, 0.8463], ["N", 0.599, 0.9311, 0.8421], ["N", 0.0988, 0.0899, 0.9753], ["Al", 0.2832, 0.4863, 0.7409], ["N", 0.0829, 0.8942, 0.6151], ["N", 0.3462, 0.8275, 0.9694], ["Al", 0.4447, 0.8369, 0.6833], ["N", 0.4861, 0.4827, 0.5538], ["N", 0.3161, 0.3123, 0.8796], ["Al", 0.4828, 0.1299, 0.9307], ["N", 0.0334, 0.1631, 0.4591], ["N", 0.4638, 0.2618, 0.8129], ["N", 0.1166, 0.9695, 0.8224], ["Al", 0.4652, 0.2064, 0.6439], ["Al", 0.1905, 0.8339, 0.6959], ["N", 0.5636, 0.3935, 0.8894]]}, "definitions": "The barrier for holes is the channel's valence edge less the insulator's, and that for electrons is the insulator's conduction edge less the channel's. By our own rule, the glass's valence edge passes over one filled level for every 20 anions, which in oxides usually puts it 0.2 to 0.7 eV under the highest, and with nitrogen can put it further. Its conduction edge passes over up to as many empty levels that are spread over fewer than ten atoms.", "run_times": ["r²SCAN and HSE06 on the channel's crystal in our DFT code (8 atoms): 279 s on 16 vCPUs (AMD EPYC).", "melt, quench and vibrations of the glass with PET-MAD, 6 runs (142 atoms): 3,089 to 3,964 s each on 4 vCPUs (AMD EPYC).", "r²SCAN relaxation of the glass in our DFT code, 6 runs (142 atoms): 77 to 174 s each on 16 vCPUs (AMD EPYC, Intel Xeon).", "levels of the glass in our DFT code, once with HSE06 and twice with dielectric-dependent PBE0, 6 runs (142 atoms): 147 to 551 s each on 16 vCPUs (AMD EPYC, Intel Xeon).", "melt and quench of the insulator on the channel with PET-MAD, 10 runs (298 atoms): 671 to 1,492 s each on 16 vCPUs (AMD EPYC, Intel Xeon).", "r²SCAN relaxation of the stack in our DFT code, 10 runs (298 atoms): 387 to 1,276 s each on 16 vCPUs (Intel Xeon)."]}